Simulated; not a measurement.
{"formula": "La2RhAl7", "space_group": "P-4m2", "property": "optical response and colour of a metal", "method": {"name": "r²SCAN", "program": "dft", "known_error": "In our tests on 21 metals, its reflectance near 633 nm missed the measured one by 4 percentage points in the median, but by 19 to 28 in copper, TiN and AuAl₂, and in an earlier test by 38 in VN."}, "notes": ["The spectrum is that of independent particles, without local fields or spin–orbit coupling. The free electrons' damping isn't calculated, but taken as 0.1 eV. The transitions between bands are smeared by 0.1 eV, and their lifetimes, which would smooth peaks and dips, are left out.", "A reflectance is a flat surface's at normal incidence, and the colour is that of its mirror reflection in daylight. They and ε are means over polarisations. The film is free-standing and has that mean ε, and the sunlight is AM1.5G. The sphere is far smaller than the wavelength, and a value for a range is a mean over photon energy. The dip is the lowest clear local minimum from 390 to 750 nm, and its place is only rough.", "r²SCAN misplaces the f levels of La, so the transitions from or to them are unreliable.", "The lowest plasmon is taken as the first energy at which ε₁ rises through zero with an ε₂ under 2, or under 5 if that zero is sharp. The strongest peak of energy loss can lie far higher. Over 8 eV ε₁ often grazes zero, so the plasmon can be many eV wide, and another zero could have counted. Its energy hasn't been tested against measurement."], "structure": {"cell": {"a": 4.29, "c": 11.091}, "sites": [["La", "2g", 0, 0.5, 0.2494], ["Rh", "1a", 0, 0, 0], ["Al", "1b", 0.5, 0.5, 0], ["Al", "1c", 0.5, 0.5, 0.5], ["Al", "1d", 0, 0, 0.5], ["Al", "2g", 0, 0.5, 0.6419], ["Al", "2g", 0, 0.5, 0.8776]], "relaxed_in": "r²SCAN", "starting_structure": "a calculated one from the Alexandria database"}, "values": {"unscreened_plasma_energy_of_free_electrons_eV": 2.8, "least_unscreened_plasma_energy_over_polarisations_eV": 2.03, "polarisation_of_plasmon_and_onset": "across c", "lowest_plasmon_eV": 13.84, "interband_onset_eV": null, "reflectance_percent": {"450 nm": 52, "550 nm": 62, "633 nm": 63, "650 nm": 63}, "permittivity_at_633_nm": {"ε1": -5.7, "ε2": 28}, "dip_in_reflectance": {"wavelength_nm": 410, "reflectance_percent": 51}, "interband_ε2": {"0.5 eV": 65, "0.75 eV": 40, "1 eV": 42, "1.25 eV": 41, "1.5 eV": 39, "2 eV": 27, "3 eV": 14, "5 eV": 7.6}, "plasmonic_quality_−ε1/ε2_at_633_nm": 0.2, "colour_CIELAB": {"L*": 82, "a*": -2, "b*": 7, "C*": 8}, "sunlight_absorbed_by_an_opaque_piece_percent": 39, "daylight_through_a_10_nm_film_percent": 19, "width_of_hyperbolic_range_eV": 0.0, "absorption_of_a_small_sphere_in_water_um2_per_um3": {"400 to 700 nm": 15, "700 to 1350 nm": 3.5}, "mean_interband_ε2_from_800_to_2500_nm": 43}, "ground_state": {"method": "r²SCAN", "program": "dft", "energy_above_hull_meV_per_atom": 97, "magnetic_order": "none"}, "notes_on_the_results": {"notes": ["The free electrons' plasma energy is 2.80 eV (3.1 across c and 2.0 along c). The plasmon is given for light polarised across c, where the crystal conducts best. That polarisation's ε₁ first rises through zero at 0.72 eV, but with an ε₂ of 39 that is too damped to count as a plasmon. The lowest zero that is sharp, or has little loss, is the plasmon at 13.84 eV.", "For light polarised across c, the ε₂ of the transitions between bands is already over 1 at 0.3 eV, the lowest energy that is looked at, so no onset is given. A clear window, in which it stays under 1 just above the plasmon, is looked for only where the plasmon lies under 5 eV.", "At 633 nm, depending on the polarisation, it reflects 64% across c and 61% along c, a contrast of 3 points.", "The absorption of a small sphere of it in water has no strong, clear peak between 0.5 and 5 eV, but rises to 71 μm² per μm³ by 5 eV. The sphere's plasmon needs ε₁ near −3.5 and a small ε₂.", "From 2.71 eV to 3.31 eV, ε₁ is negative for one polarisation and positive for another, and that is the widest of several such stretches. But to count as hyperbolic it has to be larger in size than ε₂ in both, and no such range is 0.05 eV wide. Within that stretch it comes nearest at 3.08 eV, where ε is −3.3 + 15i across c and 2.5 + 14i along c."]}, "run_times": {"this_property": ["r²SCAN single point with independent-particle optics (10 atoms, 294 k-points, 147-point k-mesh for the optics, 119 bands, k·p interpolation between the k-points): 55 s on 4 vCPUs (AMD EPYC)."]}}